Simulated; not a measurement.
{"property": "adsorption energy", "adsorbate": "COS", "adsorbate_name": "carbonyl sulfide", "adsorbate_formula": "COS", "surface": "bare anatase TiO₂(101)", "series": ["Adsorption of COS on bare oxides, changing the oxide"], "definition": "The energy of the slab with one adsorbate, less those of the relaxed clean slab and the free adsorbate, so that a negative one means binding. It has no zero-point, thermal or spin–orbit term.", "method": "Plane-wave PAW DFT, with a dipole correction and Gaussian smearing of 0.01 eV, extrapolated to none. r²SCAN+rVV10 relaxed the slabs at a cutoff of 570 eV with the Γ point. rev-vdW-DF2, RPBE-D3, HSE06-D3 and ωB97M-V are self-consistent single points on those structures, at 510 eV (570 for ωB97M-V). D3 is the dftd3 library's, with zero damping for RPBE and Becke–Johnson damping for HSE06. The free adsorbate is in a box, at Γ. The DFT code's cutoffs are the middle of a smooth edge, and its single points have its search for lower electronic states. The slab's runs have no spin, and that with the adsorbate was tested for a magnetic state.", "slab": "The slab was cut from the bulk crystal, with 4 corrugated layers, of which the lowest is held. Its back is bare and relaxed. Its cell has 96 O and 48 Ti, and one adsorbate on one side, which is 0.86 per nm².", "search": "The learned potential PET-MAD with D3 proposed poses from 80 starts and 24 further moves. DFT took a few steps in 10 trials, and went on to relax 4. The search was for the whole molecule, and didn't look for its reactions, whose products may lie much lower. Starts were put in contact, so a barrier may lie between the gas and a structure here.", "known_errors": "Against 25 measured energies of small molecules on bare MgO, TiO₂ and ZnO, r²SCAN+rVV10 passed our check. It missed them by 0.12 eV on average (20% of their mean), always binding too strongly, and changes between like cases by 0.08 eV (23%). The other methods' errors in the energies were 9% in rev-vdW-DF2, 17% in RPBE-D3, 24% in HSE06-D3 and 19% in ωB97M-V. None of those adsorbates had S, so this case counts as unchecked. In 76 adsorptions of molecules on silicon and, less often, its oxide and nitride, mostly weak ones, the mean differences from our values corrected to CCSD(T) were 8% (0.05 eV) for r²SCAN+rVV10, 10% for rev-vdW-DF2, 12% for ωB97M-V, 15% for RPBE-D3 and 17% for HSE06-D3. In 70 random cases, two searches that were at least as thorough as this one differed by over 0.05 eV in five (by up to 1.2 eV, or about 50%), and in a sixth only one of them found a minimum with the molecule whole. So a lower structure is missed in a few per cent or more. In 25 cases, 1.3 to 2 times the area moved the energy by 0.02 eV on average (1%), and 0.19 at most. In 27 cases on nine crystalline faces, a slab half as thick again moved it by 0.01 eV on average (1%) and 0.08 at most, but on rutile TiO₂(110) the thickness moved it by up to 0.3 eV (12%).", "adsorption_energy_eV": {"r²SCAN+rVV10": -0.5, "rev-vdW-DF2": -0.38, "RPBE-D3": -0.31, "HSE06-D3": -0.51, "ωB97M-V": -0.5}, "agreement": "The 5 functionals agree on the sign. They span 0.20 eV, or 40% of r²SCAN+rVV10's value.", "log10_of_the_desorption_rate_per_s": {"about": "Only an estimate, which takes the binding energy for the barrier. Its prefactor of 1e16 per second is assumed, and could be off by two or three powers of ten. Each 0.1 eV of error in the energy is about another, and r²SCAN+rVV10 mostly binds too strongly, so the true rate is probably higher, and may lie outside the range. A reaction may come first.", "150 °C": {"r²SCAN+rVV10": 10, "range_over_the_functionals": [10, 12]}, "300 °C": {"r²SCAN+rVV10": 12, "range_over_the_functionals": [12, 13]}}, "in_r²SCAN+rVV10": {"geometry": {"about": "A bond here is a distance within 0.4 Å of the sum of two covalent radii, or 0.3 Å with H.", "binding": "Its O is bonded to 1 Ti of the surface.", "bonds_to_the_surface": {"adsorbate O (which had bonds to 1 C) to surface Ti (which had bonds to 5 O)": {"ang": [2.42], "bond_index_ICOBI": [0.13]}}, "height_of_its_lowest_O_over_the_outermost_O_ang": 1.37, "its_most_changed_bonds_free_and_adsorbed_ang": {"S–C": [[1.557, 1.544]], "C–O": [[1.158, 1.166]]}, "largest_move_in_the_slab_but_for_H_ang": {"Ti": 0.08}, "shortest_distance_to_its_periodic_images_ang": 8.21}, "parts_of_the_energy_eV": {"straining_the_slab": 0.05, "straining_the_adsorbate": 0.01, "joining_the_two_in_those_shapes": -0.56}, "rVV10's_term_within_the_whole_eV": -0.19, "bader_charges_e": {"net_on_the_adsorbate's_atoms": 0.01, "at_its_closest_bonds_before_and_after": {"adsorbate O (which had bonds to 1 C)": [-1.13, -1.2], "surface Ti (which had bonds to 5 O)": [2.29, 2.32]}}, "dipole_of_the_free_adsorbate_debye": 0.8, "shift_of_the_vacuum_level_on_adsorption_eV": -0.43, "vibrations": {"about": "Harmonic and unscaled. The slab is fixed but for atoms bonded to the adsorbate (unless 6.5 or more times as heavy as their partner), so some modes are partly the slab's. The zero-point change is with all of it fixed. The adsorbed list has only modes with over 12% of their kinetic energy on the adsorbate. Modes against the surface are rough, and those under 100 cm⁻¹ aren't listed.", "free_per_cm": [2116, 891, 528, 527], "adsorbed_per_cm": [2085, 918, 516, 512, 135, 113], "change_of_zero_point_energy_on_adsorption_eV": 0.02}, "other_relaxed_structures": [{"binding": "Its S is near enough to the surface's Ti for a long or partial bond.", "closest_bonds": ["adsorbate S (which had bonds to 1 C) to surface Ti (which had bonds to 5 O), 3.10 Å"], "energy_from_the_same_zero_eV": -0.47}], "structure": {"about": "In Å, from the slab's nearest atom, with z along the outward normal.", "cell_ang": [[11.325, 0.0, 0.0], [0.0, 10.247, 0.0], [0.0, 0.0, 30.0]], "adsorbate": ["O 0.00 -1.07 2.17", "C 0.00 -2.03 2.84", "S 0.00 -3.26 3.76"], "nearest_atoms_of_the_slab": ["Ti 0.00 0.00 0.00", "O -1.90 -0.49 0.12", "O 1.90 -0.49 0.12", "O 0.00 -1.94 -0.65", "O 0.00 1.62 0.83", "O -1.88 -3.50 0.78", "O 1.88 -3.50 0.78", "Ti -1.89 -2.33 -0.65", "Ti 1.89 -2.33 -0.64", "O 0.00 0.95 -1.53"]}}, "orbital_levels_from_the_vacuum_eV": {"about": "A thin slab's edges differ from a thick crystal's, and may be those of either face. An empty level within 1.2 eV of the vacuum is left out.", "r²SCAN+rVV10": {"clean_slab_over_the_whole_zone": {"highest_filled": -7.73, "lowest_empty": -4.96}, "free_adsorbate": {"highest_filled": -7.72, "lowest_empty": -1.66}, "clean_slab_on_the_mesh": {"highest_filled": -7.85, "lowest_empty": -4.96}, "with_the_adsorbate_on_the_mesh": {"highest_filled": -7.42, "lowest_empty": -4.54, "shares_of_those_on_the_adsorbate": [0.0, 0.0]}}, "HSE06": {"clean_slab_over_the_whole_zone": {"highest_filled": -8.46, "lowest_empty": -4.55}, "free_adsorbate": {"highest_filled": -8.29, "lowest_empty": -1.34}, "clean_slab_on_the_mesh": {"highest_filled": -8.58, "lowest_empty": -4.55}, "with_the_adsorbate_on_the_mesh": {"highest_filled": -8.14, "lowest_empty": -4.12, "shares_of_those_on_the_adsorbate": [0.02, 0.0]}}}, "runs_below": "They are those on the slab with its adsorbate, and any that ran out of memory. The references' had like inputs, and are left out with their warnings. The first steps were stopped after six on purpose, which the DFT code can call a failure.", "run_times": ["search for poses with the learned potential PET-MAD-S 1.6.0 and D3 (147 atoms): 963 s on 16 vCPUs (Intel Xeon).", "r²SCAN+rVV10 first steps from several poses in the DFT code, 3 runs (147 atoms): 359 to 690 s each on 8 vCPUs (AMD EPYC, Intel Xeon).", "r²SCAN+rVV10 relaxation, 3 runs (147 atoms): 62 to 219 s each on 8 vCPUs (AMD EPYC).", "r²SCAN+rVV10 forces at displaced structures, for vibrations, in the DFT code (147 atoms): 1,303 s on 8 vCPUs (Intel Xeon).", "r²SCAN+rVV10 single point, 3 runs (147 atoms): 236 to 342 s each on 8 vCPUs (AMD EPYC, Intel Xeon).", "rev-vdW-DF2 and RPBE single points (147 atoms): 85 s on 8 vCPUs (Intel Xeon).", "HSE06 single point (147 atoms): 540 s on 8 vCPUs (AMD EPYC).", "ωB97M-V single point (147 atoms): 4,548 s on 8 vCPUs (Intel Xeon)."]}